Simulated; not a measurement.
{"formula": "CsFe2Se3", "space_group": "Cmcm", "property": "electric field gradients and quadrupole couplings", "method": {"name": "r²SCAN+rVV10", "program": "dft", "known_error": "In our tests on 74 crystals, none a known magnet or with a U, 83 quadrupole couplings lay typically 10% from the measured ones, but small ones can be far off, and in four salts with nearly degenerate d orbitals Fe's Mössbauer splittings were mostly 1.6 to 3 times too large."}, "notes": ["The gradients are for atoms at rest. Vzz is the tensor's principal value of largest size. A coupling is the size of eQVzz/h, for the isotope's tabulated quadrupole moment Q (Stone, IAEA, INDC(NDS)-0833, 2021). A site's number counts its element's sites in the structure's order.", "The gradients are those of the magnetic state, whose order, uneven filling of the orbitals or slight distortion can give a site a gradient or an asymmetry that the structure's symmetry forbids. Where it makes a site's atoms differ, the largest is given. An NQR line leaves out the hyperfine field of that order, which would split it.", "The remaining notes are on the crystal's structure and ground state.", "Without a U, the gap in r²SCAN+rVV10 of a compound with moments on an open d shell can be several times too narrow.", "r²SCAN+rVV10 can choose the wrong magnetic order, or give one to a crystal that really has none."], "caution": "Some of these results are doubtful; see the notes after them.", "values": {"sites": {"Cs": {"Vzz_1e21_V_per_m2": -1.48, "asymmetry": 0.95, "Vzz_axis": "along a", "isotope": "133Cs", "quadrupole_coupling_size_MHz": 0.123, "highest_NQR_line_MHz": 0.024}, "Fe": {"Vzz_1e21_V_per_m2": 3.42, "asymmetry": 0.71}, "Se1": {"Vzz_1e21_V_per_m2": -2.76, "asymmetry": 0.0}, "Se2": {"Vzz_1e21_V_per_m2": -8.44, "asymmetry": 0.3}}}, "structure": {"cell": {"a": 9.711, "b": 11.84, "c": 5.733}, "sites": [["Cs", "4c", 0, 0.1626, 0.25], ["Fe", "8e", 0.3615, 0, 0], ["Se", "4c", 0, 0.6225, 0.25], ["Se", "8g", 0.2295, 0.8874, 0.25]], "relaxed_in": "r²SCAN+rVV10", "starting_structure": "a calculated one from the Materials Project"}, "ground_state": {"method": "r²SCAN+rVV10", "program": "dft", "energy_above_hull_meV_per_atom": 0, "magnetic_order": "antiferromagnetic"}, "notes_on_the_results": {"notes": ["Where the asymmetry is near 1, Vzz's sign and axis say little."]}, "run_times": {"this_property": ["r²SCAN+rVV10 single point with electric field gradients (24 atoms, 64 k-points, spin-polarised): 86 s on 16 vCPUs (AMD EPYC)."]}}